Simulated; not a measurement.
{"formula": "Ce3Ni2B2N3", "space_group": "I4/mmm", "property": "a calculation that gave no result", "of": {"calculation": "the Raman spectrum"}, "method": {"name": "the Raman spectrum, for the crystal as relaxed in r²SCAN", "program": "dft"}, "notes": ["The remaining notes are on the crystal's structure and ground state.", "r²SCAN leaves the 4f electron of trivalent Ce at the Fermi level, which can make an insulator a metal. A partly filled 4f shell has several states in r²SCAN, and a calculation can end in one that is up to 0.1 eV per atom above the lowest.", "r²SCAN can give a metal moments that are too large, or that the real one lacks, and can choose the wrong order."], "caution": "The crystal's structure or ground state is in some doubt; see the notes after the results.", "structure": {"cell": {"a": 3.577, "c": 20.243}, "sites": [["Ce", "2a", 0, 0, 0], ["Ce", "4e", 0, 0, 0.3724], ["Ni", "4d", 0, 0.5, 0.25], ["B", "4e", 0, 0, 0.1923], ["N", "2b", 0, 0, 0.5], ["N", "4e", 0, 0, 0.1198]], "relaxed_in": "r²SCAN", "starting_structure": "a calculated one from the Materials Project"}, "ground_state": {"method": "r²SCAN", "program": "dft", "energy_above_hull_meV_per_atom": 0, "magnetic_order": "ferromagnetic", "kind_of_order_is_decided_in_this_method": false}, "notes_on_the_results": {"notes": ["The electrons settled in another magnetic state.", "The remaining notes are on the crystal's structure and ground state.", "The magnetic order is undecided, since the lowest states are too close to rank with confidence."]}, "run_times": {"this_calculation": ["r²SCAN finite-difference Γ-point phonons with their ground state (10 atoms, 675 k-points, spin-polarised): 19 min on 16 vCPUs (Intel Xeon)."]}}